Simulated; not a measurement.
{"material": "amorphous Si₇₁B₂₃P₆ oxide", "family": "silicate glasses and oxynitrides", "design": {"base": "Si", "second": "P", "second_percent": 6, "third": "B", "third_percent": 23, "fourth": null, "fourth_percent": 0, "nitrogen": 0}, "nominal_atomic_percent": {"B": 7.89, "O": 65.69, "P": 2.06, "Si": 24.36}, "method": "One cell of this glass, which learned potentials quenched from the melt and DFT then relaxed. One cell's values scatter about the glass's. Springs kept the hot anions from pairing. So fast a quench leaves more disorder than a real glass has, and the composition may really crystallise or unmix. VASP then calculated the cells in r²SCAN+rVV10 at one k-point, without spin. A cell counts as relaxed if no force is over 0.15 eV/Å. A learned potential proposes how the ions follow a strain or a field, and directions in which it slides are pinned. That can leave one cell's modulus a fifth too high. The moduli are Voigt's averages, an upper bound. Neighbours are counted within 1.32 times the cation's usual distance to its three nearest anions, and their means are over the cations. The mean bond length averages each kind of bond's median. The formation energy is from the elements' crystals and molecules, whose runs had their own cutoff and k-meshes, with no correction. The electrons' responses are plain r²SCAN's. The spectrum is of independent electrons on a finer mesh, with the empty bands raised by HSE06's shift. Tauc's line is fitted where α is 30,000 to 200,000 per cm, and no gap is given where it ends well below the cells' lowest transitions. The index is at 633 nm, from ε∞ in a finite field, with that spectrum's dispersion.", "check_against_measurements": {"summary": "Against measurements on dense films and bulk glasses of oxides and oxynitrides, this method's mean error, and its root-mean-square error in a change, were: density 1% low and 5% (45 cases); Young's modulus 18% low and 21% (29 cases); index 1% high and 3% (34 cases); dielectric constant κ 3% low and 37% (76 cases); Tauc gap 13% low and 23% (31 cases, and 1 with no value). Over amorphous materials of all sorts, they were 1% high and 2% for 50 bond lengths, and 1% high and 13% for 53 coordination numbers. No formation energy or thermal conductivity was compared.", "properties": {"density": {"bar": "met", "least_change_taken_as_resolved": "12%"}, "Young's modulus": {"bar": "missed, with an error in a change of 21% (23% among films), against a bar of 11% and 64% for predicting no change", "least_change_taken_as_resolved": "26%"}, "refractive index": {"bar": "missed, with an error in a change of 4.1% among films, against a bar of 3.5% and 19% for predicting no change", "least_change_taken_as_resolved": "7%"}, "dielectric constant κ": {"bar": "missed, with an error in a change of 37% (45% among films), against a bar of 15% and 90% for predicting no change", "least_change_taken_as_resolved": "57%"}, "Tauc gap": {"bar": "missed, with an error in a change of 23%, against a bar of 9% and 39% for predicting no change", "least_change_taken_as_resolved": "26%"}, "mean bond length": {"bar": "missed, with an error in a change of 2.7% among films, against a bar of 2% and 22% for predicting no change", "least_change_taken_as_resolved": "4%"}, "mean coordination number": {"bar": "missed, with an error in a change of 13% (15% among films), against a bar of 10% and 69% for predicting no change", "least_change_taken_as_resolved": "17%"}}}, "atoms_in_the_cell": {"B": 8, "O": 65, "P": 2, "Si": 24}, "density_g_per_cm3": 1.976, "youngs_modulus_gpa": 47.383, "mean_coordination": 3.765, "mean_bond_length_angstrom": 1.57, "formation_energy_ev_per_atom": -2.794, "bulk_modulus_gpa": 27.312, "shear_modulus_gpa": 19.566, "failures": [], "structure_from_the_learned_potential": {"cubic_cell_side_angstrom": 11.613, "positions_angstrom": {"B": [[5.391, 5.997, 3.14], [8.071, 2.212, 3.08], [0.96, 3.389, 10.041], [4.371, 11.548, 4.107], [10.454, 6.071, 3.85], [9.978, 3.522, 3.607], [6.961, 5.143, 7.013], [9.999, 1.185, 3.987]], "O": [[10.798, 0.908, 9.397], [4.746, 8.365, 6.014], [8.406, 7.523, 9.934], [4.758, 0.374, 2.878], [8.682, 3.442, 3.109], [4.634, 5.725, 2.025], [3.177, 0.755, 0.459], [1.764, 10.706, 1.891], [4.901, 10.555, 7.482], [2.533, 10.084, 6.752], [4.77, 6.32, 4.306], [3.864, 9.149, 2.258], [8.344, 5.101, 7.318], [7.058, 10.87, 2.209], [4.252, 3.449, 8.941], [11.516, 6.829, 4.255], [10.785, 4.888, 7.046], [6.847, 1.979, 2.517], [4.533, 2.643, 11.443], [3.212, 0.964, 6.725], [10.808, 5.899, 9.449], [0.624, 0.112, 6.29], [7.513, 8.282, 2.351], [5.141, 0.23, 5.19], [0.918, 11.318, 11.065], [8.499, 6.115, 1.118], [3.183, 9.882, 11.427], [8.956, 10.054, 9.324], [11.554, 10.122, 8.842], [6.434, 6.26, 6.424], [11.405, 3.054, 10.664], [3.886, 5.067, 11.08], [7.079, 3.818, 0.429], [6.709, 2.719, 9.512], [4.525, 0.607, 9.897], [9.676, 3.216, 8.508], [10.524, 0.013, 4.429], [11.476, 9.313, 5.278], [9.902, 10.543, 6.843], [1.767, 7.569, 5.911], [5.76, 9.263, 0.529], [1.709, 0.338, 8.658], [9.276, 6.709, 3.551], [10.186, 8.078, 8.059], [3.289, 8.143, 8.089], [8.197, 4.86, 10.272], [8.692, 1.123, 3.607], [1.376, 6.259, 8.049], [0.883, 3.901, 8.776], [8.299, 9.627, 0.254], [9.222, 3.111, 6.016], [10.697, 2.358, 3.831], [6.757, 5.926, 3.104], [5.721, 0.648, 0.516], [2.144, 3.192, 10.638], [10.46, 8.348, 10.694], [10.621, 4.719, 3.767], [3.869, 7.461, 0.206], [8.922, 2.253, 10.767], [1.668, 8.681, 3.561], [6.175, 4.089, 7.31], [6.181, 6.284, 11.551], [3.741, 6.027, 6.69], [5.642, 1.571, 7.425], [3.217, 10.799, 4.175]], "P": [[4.491, 1.088, 11.275], [9.47, 3.999, 7.146]], "Si": [[3.923, 9.303, 7.106], [2.209, 11.051, 0.376], [8.925, 8.991, 10.567], [4.961, 6.735, 5.86], [0.439, 11.485, 9.528], [5.657, 2.918, 8.301], [4.182, 8.952, 0.682], [3.692, 3.618, 10.446], [11.042, 10.807, 5.694], [10.114, 9.717, 8.21], [10.217, 2.343, 9.812], [2.526, 6.985, 7.205], [7.128, 9.497, 1.364], [7.701, 3.304, 10.615], [6.148, 0.589, 2.1], [2.603, 9.848, 2.998], [0.164, 5.26, 8.306], [4.653, 6.086, 0.439], [7.515, 5.392, 0.063], [8.027, 6.754, 2.547], [0.77, 8.089, 4.762], [10.007, 7.285, 9.492], [2.002, 11.579, 7.098], [4.747, 0.419, 6.763]]}}, "structure_relaxed_by_dft": {"cubic_cell_side_angstrom": 11.611, "positions_angstrom": {"B": [[5.381, 5.996, 3.139], [8.053, 2.22, 3.1], [0.957, 3.385, 10.033], [4.373, 11.53, 4.108], [10.445, 6.076, 3.871], [9.968, 3.528, 3.637], [6.964, 5.145, 7.014], [9.99, 1.183, 3.993]], "O": [[10.801, 0.905, 9.374], [4.741, 8.364, 6.015], [8.407, 7.52, 9.933], [4.752, 0.36, 2.874], [8.667, 3.451, 3.133], [4.626, 5.728, 2.019], [3.181, 0.755, 0.451], [1.772, 10.707, 1.893], [4.897, 10.555, 7.48], [2.525, 10.087, 6.756], [4.764, 6.323, 4.308], [3.86, 9.137, 2.243], [8.347, 5.098, 7.317], [7.057, 10.871, 2.204], [4.247, 3.439, 8.936], [11.501, 6.842, 4.273], [10.779, 4.885, 7.043], [6.84, 1.981, 2.515], [4.536, 2.636, 11.435], [3.216, 0.966, 6.714], [10.802, 5.893, 9.446], [0.618, 0.127, 6.296], [7.5, 8.274, 2.342], [5.145, 0.226, 5.187], [0.911, 11.318, 11.064], [8.504, 6.11, 1.123], [3.178, 9.884, 11.417], [8.961, 10.056, 9.321], [11.559, 10.115, 8.832], [6.435, 6.261, 6.424], [11.392, 3.049, 10.643], [3.888, 5.059, 11.072], [7.08, 3.809, 0.437], [6.702, 2.723, 9.515], [4.53, 0.603, 9.895], [9.668, 3.214, 8.494], [10.526, 0.01, 4.42], [11.499, 9.322, 5.291], [9.897, 10.546, 6.835], [1.792, 7.571, 5.898], [5.76, 9.266, 0.521], [1.716, 0.344, 8.66], [9.264, 6.707, 3.561], [10.19, 8.075, 8.052], [3.287, 8.149, 8.092], [8.212, 4.85, 10.275], [8.669, 1.128, 3.642], [1.365, 6.272, 8.035], [0.888, 3.91, 8.771], [8.299, 9.626, 0.254], [9.226, 3.126, 6.0], [10.687, 2.356, 3.83], [6.748, 5.927, 3.101], [5.713, 0.646, 0.516], [2.143, 3.182, 10.629], [10.464, 8.353, 10.69], [10.614, 4.721, 3.807], [3.878, 7.458, 0.187], [8.916, 2.234, 10.757], [1.663, 8.671, 3.548], [6.179, 4.094, 7.32], [6.187, 6.271, 11.548], [3.749, 6.025, 6.704], [5.644, 1.575, 7.418], [3.226, 10.77, 4.181]], "P": [[4.494, 1.086, 11.269], [9.469, 4.001, 7.139]], "Si": [[3.917, 9.305, 7.102], [2.205, 11.054, 0.374], [8.925, 8.991, 10.565], [4.962, 6.734, 5.861], [0.443, 11.48, 9.521], [5.657, 2.917, 8.298], [4.183, 8.95, 0.666], [3.687, 3.61, 10.442], [11.042, 10.811, 5.691], [10.113, 9.716, 8.201], [10.205, 2.333, 9.795], [2.529, 6.988, 7.204], [7.126, 9.496, 1.362], [7.701, 3.294, 10.618], [6.141, 0.589, 2.1], [2.604, 9.836, 2.996], [0.164, 5.265, 8.299], [4.654, 6.08, 0.432], [7.524, 5.382, 0.069], [8.022, 6.749, 2.553], [0.777, 8.089, 4.764], [10.011, 7.285, 9.49], [2.001, 11.587, 7.097], [4.752, 0.42, 6.76]]}}, "run_times": ["melt and quench on the learned potential PET-MAD-S 1.6 (with VASP's single points, to correct its pressure), 6 runs (99 to 102 atoms): 4,566 to 5,981 s each on 4 vCPUs (AMD EPYC).", "r²SCAN+rVV10 relaxation in VASP, 6 runs (99 to 102 atoms): 190 to 854 s each on 16 vCPUs (AMD EPYC, Intel Xeon).", "r²SCAN response to a field in VASP, 4 runs (99 to 102 atoms): 1,944 to 5,755 s each on 16 vCPUs (AMD EPYC).", "r²SCAN response to a field in VASP (again, by damped steps, as the Born charges had missed their sum rule), 3 runs (99 to 102 atoms): 1,089 to 2,491 s each on 16 vCPUs (AMD EPYC, Intel Xeon).", "r²SCAN+rVV10 force constants in VASP, 4 runs (99 to 102 atoms): 378 to 977 s each on 16 vCPUs (AMD EPYC, Intel Xeon).", "r²SCAN+rVV10 elastic constants in VASP, 6 runs (99 to 102 atoms): 759 to 1,349 s each on 16 vCPUs (AMD EPYC, Intel Xeon).", "HSE06 levels in VASP, 4 runs (99 to 102 atoms): 158 to 221 s each on 16 vCPUs (AMD EPYC, Intel Xeon).", "r²SCAN optical spectrum in VASP, 4 runs (99 to 102 atoms): 551 to 1,055 s each on 16 vCPUs (AMD EPYC, Intel Xeon)."]}